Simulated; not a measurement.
{"formula": "BaCa2MnSe4", "space_group": "Cmcm", "property": "band gap", "method": {"name": "HSE06, without phonons or spin–orbit coupling", "program": "dft", "known_error": "In our tests on eight chalcogenides of divalent manganese, HSE06 missed the measured gap by 0.3 eV on average, and was about 1 eV too narrow in the one oxide."}, "notes": ["Whether the gap is direct is judged in the zone of the magnetic cell, which is twice as large as the crystal's primitive cell and folds its bands.", "Excitations within a partly filled d shell can absorb light far below this gap.", "The remaining notes are on the crystal's structure and ground state.", "r²SCAN+rVV10 can choose the wrong magnetic order, or give one to a crystal that really has none."], "structure": {"cell": {"a": 4.242, "b": 14.259, "c": 14.486}, "sites": [["Ba", "4c", 0, 0.1165, 0.25], ["Ca", "8f", 0, 0.3713, 0.0515], ["Mn", "4c", 0, 0.8446, 0.25], ["Se", "4a", 0, 0, 0], ["Se", "4c", 0, 0.4402, 0.25], ["Se", "8f", 0, 0.2643, 0.6176]], "relaxed_in": "r²SCAN+rVV10", "starting_structure": "a calculated one from the Alexandria database"}, "values": {"band_gap_eV": 2.54, "gap_type": "indirect", "least_direct_gap_eV": 2.72}, "ground_state": {"method": "r²SCAN+rVV10", "program": "dft", "energy_above_hull_meV_per_atom": 34, "band_gap_eV": 1.92, "magnetic_order": "antiferromagnetic"}, "run_times": {"this_property": ["HSE06 single point with band energies (32 atoms, 8 k-points, bands at 5 k-points, spin-polarised): 2.5 min on 32 vCPUs (AMD EPYC)."]}}